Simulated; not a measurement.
{"formula": "Sr3Mn2TiO9", "space_group": "P-3m1", "property": "altermagnetism and spin splitting", "method": {"name": "r²SCAN+U (U = 1.7 eV on Mn and 1.4 eV on Ti)", "program": "dft", "known_error": "Its classing of a given order agreed with a second analysis for all 137 antiferromagnets in our tests, so it is as sure as the calculated order and structure."}, "notes": ["In the calculated order, spins are opposed in all of the Mn–Mn pairs at 3.82 Å and in none at 5.42 Å. The real crystal's pattern can be another.", "The remaining notes are on the crystal's structure and ground state.", "In our tests on oxides, the gap in r²SCAN with a U missed measured ones by 0.5 eV on average, and was about as often too wide as too narrow.", "r²SCAN+U can choose the wrong magnetic order, or give one to a crystal that really has none."], "values": {"is_altermagnet": false, "largest_spin_moment_within_a_sphere_μB": 2.52}, "structure": {"cell": {"a": 5.42, "c": 6.64}, "sites": [["Sr", "1a", 0, 0, 0], ["Sr", "2d", "1/3", "2/3", 0.3279], ["Mn", "2d", "1/3", "2/3", 0.8353], ["Ti", "1b", 0, 0, 0.5], ["O", "3e", 0.5, 0, 0], ["O", "6i", 0.1694, 0.8306, 0.6698]], "relaxed_in": "r²SCAN+U (U = 1.7 eV on Mn and 1.4 eV on Ti)", "starting_structure": "a calculated one from the Alexandria database"}, "ground_state": {"method": "r²SCAN+U", "program": "dft", "energy_above_hull_meV_per_atom": 11, "magnetic_order": "antiferromagnetic"}, "notes_on_the_results": {"notes": ["It isn't an altermagnet, since an inversion takes one spin's atoms to the other's, which makes the two spins' bands the same at every k-point. None of the orders that were searched is one."]}}